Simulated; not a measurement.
{"formula": "C8H12CdN6S4", "space_group": "P2_1/c", "property": "orbital make-up of the electronic states", "method": {"name": "r²SCAN+rVV10, with Löwdin's projections of the states", "program": "our DFT code", "known_error": "In our tests on 61 crystals, our DFT code and VASP agreed within 0.05 eV on a centre and 1 point on a share nine times in ten, but another choice of orbitals often changes a share by 10 to 60% of itself, and typically moves a centre by 0.1 eV, or by 0.3 for an early metal's d and 0.7 for a metal's p."}, "notes": ["Our DFT code projects the states on free atoms' orbitals, made orthogonal by Löwdin's method, and our own script averages over energy, so counts and shares are approximate.", "A shell's centre is the mean energy of the middle 80% of its filled states, over all its element's atoms, and its marks are the means around their 10% and 90% points. Its count includes its share of the bonds, so a formally empty shell has one too.", "What a shell has below the lowest energy that is counted, as in the 2s bands of N, O and F, is left out, so its count can be short.", "In our tests against measurement (in arXiv:1505.05245 and arXiv:2007.11150), r²SCAN put the d states of Zn and Cd 1.6 to 3.2 eV too high.", "Energies are from the valence-band top, and states are counted down to −12 eV, or −17 for Cd 4d. A shell may have gaps between its marks, so its centre is a mean and needn't be a level. Weight in a distant band can pull a mark far out, and the centre too.", "The shares of the highest filled and the lowest empty state are means over any states that are degenerate with them. Those within 0.3 eV can differ, since a flatter band nearby can outweigh that state.", "The remaining notes are on the crystal's structure and ground state.", "The gap in r²SCAN+rVV10 is typically 20 to 30% too narrow, by our tests."], "caution": "Some of these results are doubtful; see the notes after them.", "structure": {"cell": {"a": 6.069, "b": 10.457, "c": 11.751, "beta": 99.11}, "sites": [["Cd", "2a", 0, 0, 0], ["C", "4e", 0.0638, 0.1445, 0.2654], ["C", "4e", 0.4045, 0.0157, 0.6042], ["C", "4e", 0.4547, 0.0988, 0.8866], ["C", "4e", 0.4761, 0.6241, 0.9454], ["N", "4e", 0.0534, 0.1013, 0.3567], ["N", "4e", 0.2773, 0.068, 0.9036], ["N", "4e", 0.3038, 0.5708, 0.0092], ["H", "4e", 0.1883, 0.5183, 0.9519], ["H", "4e", 0.2214, 0.6434, 0.0438], ["H", "4e", 0.2714, 0.0524, 0.6471], ["H", "4e", 0.3936, 0.6856, 0.8769], ["H", "4e", 0.409, 0.1809, 0.4941], ["H", "4e", 0.4823, 0.0414, 0.3346], ["S", "4e", 0.0827, 0.207, 0.14], ["S", "4e", 0.3038, 0.647, 0.643]], "relaxed_in": "r²SCAN+rVV10", "starting_structure": "a measured one from the Crystallography Open Database"}, "values": {"filled_shells": {"Cd 4d": {"electrons_per_atom": 10.0, "centre_eV": -7.12, "lower_mark_eV": -7.8, "upper_mark_eV": -5.8}, "C 2p": {"electrons_per_atom": 2.5, "centre_eV": -4.76, "lower_mark_eV": -7.9, "upper_mark_eV": -3.3}, "N 2p": {"electrons_per_atom": 3.6, "centre_eV": -4.39, "lower_mark_eV": -8.9, "upper_mark_eV": -0.6}, "H 1s": {"electrons_per_atom": 0.6, "centre_eV": -6.16, "lower_mark_eV": -9.9, "upper_mark_eV": -3.6}, "S 3p": {"electrons_per_atom": 4.4, "centre_eV": -1.98, "lower_mark_eV": -6.0, "upper_mark_eV": -0.1}}, "shares_within_0.3_eV_of_the_valence_band_top_percent": {"S 3p": 71, "N 2p": 26, "Cd 4d": 1, "C 2p": 1, "the rest": 1}, "shares_within_0.3_eV_of_the_conduction_band_bottom_percent": {"C 2p": 22, "N 2p": 20, "S 3p": 4, "H 1s": 1, "the rest": 53}, "shares_of_the_highest_filled_state_percent": {"S 3p": 68, "N 2p": 27, "Cd 4d": 3, "C 2p": 1, "the rest": 1}, "shares_of_the_lowest_empty_state_percent": {"C 2p": 21, "N 2p": 19, "S 3p": 3, "H 1s": 1, "the rest": 55}}, "ground_state": {"method": "r²SCAN+rVV10", "program": "our DFT code", "energy_above_hull_meV_per_atom": 185, "magnetic_order": "none"}, "notes_on_the_results": {"notes": ["The rest of the states lies in shells that aren't named, such as most elements' outer s, or in no orbital, as between the atoms. At the conduction-band bottom it is so large that the named shells are a poor description. Most metals' empty p shells aren't projected on, so their neighbours' counts and shares take in part of that weight."]}, "run_times": {"this_property": ["Our DFT code, r²SCAN+rVV10 single point with density of states (62 atoms, 45 k-points, 300-point k-mesh for the density of states): 1.8 min on 16 vCPUs (AMD EPYC)."]}}